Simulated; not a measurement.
{"formula": "LaCuTeSe", "space_group": "P2_1/c", "property": "relaxed structure and formation energy", "method": {"name": "r²SCAN+rVV10", "program": "dft", "known_error": "On compounds with a large volume per atom in our tests, it missed measured formation enthalpies by 0.06 eV per atom and volumes by 1.7% on average. Its competing phases and elements may have used any of our builds. Put on one zero, their energies agreed within 0.13 meV per atom in nine of ten, but about one magnetic run in fifty ended in another state."}, "notes": ["A learned potential took the relaxation's first steps, and DFT finished it. No distortion of lower symmetry was looked for, except any that an order of spins or orbitals brings, so the crystal may be unstable against one.", "The values with spin–orbit coupling rest on a further run, with no atom moved. All the others leave it out.", "The hull is built from a list of measured and predicted phases of these elements, in the same method. Most of those were relaxed by a learned potential and then loosely by DFT, which in a few left the potential's cell as it was.", "In our tests the cohesive energies of 22 transition metals missed by 0.4 eV per atom on average, and a compound carries its elements' errors in proportion.", "Our list of phases has no other structure of this formula, so none was compared.", "r²SCAN+rVV10 puts Cu's and Ag's filled d levels too high, so such a compound's gap is typically 0.6 to 1.1 eV too narrow, and can close.", "With spin–orbit coupling a gap in r²SCAN+rVV10 is usually too narrow, so it needn't be nearer the real one than the gap without."], "caution": "Some of these results are doubtful; see the notes after them.", "values": {"formation_energy_eV_per_atom": -1.419, "energy_above_hull_meV_per_atom": 0, "cohesive_energy_eV_per_atom": 4.81, "band_gap_eV": 0.67, "gap_is_direct": true, "least_direct_gap_eV": 0.67, "density_g_per_cm3": 6.86, "volume_Å3_per_atom": 24.74, "magnetic_order": "none", "formation_energy_with_spin_orbit_eV_per_atom": -1.414, "band_gap_with_spin_orbit_eV": 0.51, "least_direct_gap_with_spin_orbit_eV": 0.51, "dimensions_of_bonding": 3, "is_polar": false, "nearest_neighbours_Å": {"Cu–Se": 2.44, "Cu–Te": 2.64, "La–Se": 2.98}, "neighbours": {"La": "4 Se at 2.98 to 3.10 Å, 4 Te at 3.25 to 3.74 Å and 3 Cu (1 at 3.46, 1 at 3.60 and 1 at 3.73 Å)", "Cu": "1 Se at 2.44 Å, 1 Cu at 2.63 Å, 3 Te (1 at 2.64, 1 at 2.65 and 1 at 2.72 Å) and 1 La at 3.46 Å [CuSeTe₃ tetrahedron, angles 99 to 121°]", "Te": "3 Cu (1 at 2.64, 1 at 2.65 and 1 at 2.72 Å) and 4 La at 3.25 to 3.74 Å", "Se": "1 Cu at 2.44 Å and 4 La at 2.98 to 3.10 Å"}, "lowest_mixture_of_other_formulas": [{"formula": "La2Se3", "space_group": "Pnma", "share_of_atoms": 0.417, "formation_energy_eV_per_atom": -2.356, "structure_is_by_analogy": true}, {"formula": "LaTe2", "space_group": "P4bm", "share_of_atoms": 0.25, "formation_energy_eV_per_atom": -1.642, "structure_is_from": "the Materials Project"}, {"formula": "Cu7Te4", "space_group": "P-3m1", "share_of_atoms": 0.229, "formation_energy_eV_per_atom": -0.071, "structure_is_from": "OQMD"}, {"formula": "Cu", "share_of_atoms": 0.104}], "energy_above_that_mixture_meV_per_atom": -10}, "structure": {"cell": {"a": 6.645, "b": 7.897, "c": 7.573, "beta": 94.96}, "sites": [["La", "4e", 0.1582, 0.0353, 0.2842], ["Cu", "4e", 0.4453, 0.655, 0.4549], ["Te", "4e", 0.3801, 0.1059, 0.7234], ["Se", "4e", 0.0967, 0.7254, 0.5002]], "relaxed_in": "r²SCAN+rVV10", "before_relaxation": {"source": "a calculated one from the Open Quantum Materials Database", "space_group": "P2_1/c", "cell": {"a": 6.663, "b": 7.92, "c": 7.633, "beta": 94.52}, "sites": [["La", "4e", 0.1589, 0.0334, 0.2813], ["Cu", "4e", 0.4448, 0.6587, 0.4574], ["Te", "4e", 0.3779, 0.1045, 0.7239], ["Se", "4e", 0.093, 0.7274, 0.5004]]}}, "notes_on_the_results": {"notes": ["With a gap as narrow as this crystal's, r²SCAN+rVV10 can put the wrong valley lowest, as it does in Ge.", "Through its 4 Te and 4 Se, La shares faces with 3 La, edges with 4 La and 5 Cu, and corners with 6 La and 6 Cu. Through its 3 Te and 1 Se, Cu shares edges with 5 La and 1 Cu, and corners with 6 La and 4 Cu (Cu–Te–Cu 101 to 145°).", "The formation energy is relative to double hcp La, fcc Cu, trigonal Te and trigonal Se.", "The relaxed crystal is itself among the listed phases, one from OQMD.", "No moments survive from a start with parallel spins.", "The band gap is direct, at Γ."]}, "run_times": {"relaxation_and_ground_state": ["The learned potential PET-MAD, first guess at the structure, which DFT may not use (16 atoms): 17 s on 4 vCPUs (AMD EPYC).", "r²SCAN+rVV10 single point, 2 runs (16 atoms): 24 s (36 k-points) and 30 s (24 k-points, spin-polarised) on 4 vCPUs (AMD EPYC).", "r²SCAN+rVV10 single point, 2 runs (16 atoms): 14 s (128 k-points) and 16 s (112 k-points) on 16 vCPUs (AMD EPYC).", "r²SCAN+rVV10 relaxation (16 atoms, 48 k-points, 6 steps): 25 s on 16 vCPUs (AMD EPYC).", "r²SCAN+rVV10 single point with band energies, 2 runs (16 atoms, 60 k-points): 11 s (bands at 5 k-points) and 32 s (bands at 123 k-points) on 16 vCPUs (AMD EPYC).", "r²SCAN+rVV10+SOC single point with band energies, 2 runs (16 atoms, 36 k-points): 36 s (bands at 13 k-points) and 42 s (with a search for the band edges over many further k-points) on 16 vCPUs (AMD EPYC).", "Together these used 52 vCPU-minutes."]}}